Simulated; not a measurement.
{"step": "HCOOH* + F* → HCOO* + HF*", "covered_by": "F*, 12 in the cell, or 10.8 a nm²", "face": "Mo(321)", "about": "Part of a network of reactions for the thermal atomic layer deposition of Mo on itself. The slab was cut from the crystal at rev-vdW-DF2's lattice (a = 3.149 Å), and is 8.2 Å thick, with its lowest 45% of atoms held. It has narrow (110) terraces, between close-packed steps. In rev-vdW-DF2's tests of this slab with Cl, CO and an adatom, a finer k-mesh than the energies' moved an energy of adsorption by up to 0.02 eV (0.9%), a wider cell (where the site was the same) by 0.010 eV (0.5%), and more held layers by 0.007 eV (0.4%), where the percentages are of those energies' mean size.", "method": "Plane-wave PAW DFT in our DFT code. rev-vdW-DF2 made the structures and vibrations, from starts that learned potentials proposed, and r²SCAN+rVV10, optB88-vdW and RPBE are single points on those structures. optB88-vdW is close kin to rev-vdW-DF2, so their agreement shows little. RPBE has no dispersion, so it binds large fragments too weakly, to the slab and to each other. A star marks what is adsorbed. Energies are electronic, with no zero-point energy unless they say so. PET-MAD ran with D3 dispersion. The slab is Mo66, with its lowest 30 atoms held, in a cell of 1.11 nm² by 22.5 Å, with a dipole correction. Its k-mesh is 2×2 shifted for structures and 3×3 for energies, which are extrapolated from a Gaussian smearing of 0.2 eV. Each energy had a search for lower electronic states. rev-vdW-DF2's also tested for a magnet, and the other methods have spin only where it found one. In a bond or a structure the slab's atoms are marked (s) and the layer's (l), and z is from the slab's highest atom under the layer alone. Atoms count as bonded within 1.22 times the sum of their covalent radii plus 0.1 Å, and hollows of different stacking aren't told apart. Wavenumbers are with the slab held still, so by the reduced mass the stretch of a bond to one of its atoms is too low, by up to about half where that atom is much the lighter. The layer is held still too, so the stretch of a heavy atom's bond to one of its light atoms can be several times too low. The layer's copies are spectators, and whatever the equation names is added to them. Every structure has that same count, which stay whole on the slab but are arranged anew, and its energy is taken against the layer alone, as its own search arranged it, which needn't be the lowest way. What is added can squeeze the spectators into the rest of a small cell, which can cost more than on a wide face at this coverage. Only a metal atom that is added, bare or in a complex, may bond to spectators, and not if one of its ligands is their like. Any other bond to one counts as another species, and so as another step. Whether such a layer would form, or last at a process's temperature, isn't tested here. Each reactant and product is at its lowest found, in a cell of its own with the whole layer.", "the_layer_alone_in_rev-vdW-DF2": {"copies_by_their_bonds": {"F to 2 Mo": 6, "F to 3 Mo": 6}}, "search": "The learned potential PET-MAD began 18 scans and 40 guesses with the bonds half made, tried tops in 64 further arrangements of the spectators, and refined the lowest. DFT tried 3 of its lowest paths, and a lower one may exist. Moves between sites, of the spectators too, are taken to be faster than the step.", "known_errors": ["Against 15 barriers of small molecules on Ru, Rh, Ir and NiAl, derived from measurements (three are those of functionals that match molecular beams, one of them RPBE), the mean absolute error was 0.41 eV (46% of the mean size) in rev-vdW-DF2, 0.50 (55%) in r²SCAN+rVV10, 0.35 (39%) in optB88-vdW and 0.16 (18%) in RPBE. On average rev-vdW-DF2 put the 7 from the gas 0.56 eV (77%) too low, the 5 splittings on the surface 0.29 eV (31%) too low and the 3 recombinations 0.28 eV (22%) too high. In rev-vdW-DF2, 29 differences between them of over 0.2 eV (0.87 on average) were 58% off, and 86% had the right sign. So rev-vdW-DF2 missed our pass mark (0.2 eV and 25%, with differences under 50% off and 85% right in sign). RPBE met it. Trends between faces are barely tested. No measured case had a halogen, a precursor or a large ligand, or was on Mo or a silicide.", "That check is of clean faces. Among spectators only two values were checked, water's binding among O on Ru and CO's barrier to burning among O on Rh (with 0.44 of a layer, against the measured 0.5), and the mean absolute error was 0.18 eV (20% of the mean size) in rev-vdW-DF2, 0.33 (37%) in r²SCAN+rVV10, 0.18 (21%) in optB88-vdW and 0.27 (30%) in RPBE. These are too few for a pass.", "A lower arrangement may exist. A fragment that is no step's reactant has seldom had such a start.", "Of 161 random states and tops on covered faces, a search twice as long from another seed found one lower by over 0.1 eV for 29 (18%), by 1.12 eV at most, and only a higher one for 25. It found one for 1 of the 2 that had none.", "In 14 random cases with no spin in the narrower cells, VASP's r²SCAN+rVV10 gave the saddles' heights over their two ends within 0.008 eV of this program's on average (1.0% of their mean size), and 0.04 eV at worst."], "outcome": "The top is a saddle that was converged on DFT's forces, with a negative curvature along its mode. DFT relaxations from its two sides gave the structures before and after it. Those could stop at 0.05 eV/Å, so either may be a shelf and no true minimum.", "top_above_the_reactants_eV": {"covered": {"rev-vdW-DF2": 0.75, "r²SCAN+rVV10": 0.72, "optB88-vdW": 0.85, "RPBE": 1.21, "range": "0.49 eV, 56% of their mean size (0.13 eV without RPBE)"}, "clean": {"rev-vdW-DF2": 0.74, "r²SCAN+rVV10": 0.86, "optB88-vdW": 0.76, "RPBE": 1.07}}, "top_above_the_products_eV": {"covered": {"rev-vdW-DF2": 0.59, "r²SCAN+rVV10": 0.5, "optB88-vdW": 0.68, "RPBE": 1.1, "range": "0.60 eV, 84% of their mean size (0.18 eV without RPBE)"}, "clean": {"rev-vdW-DF2": 0.01, "r²SCAN+rVV10": -0.01, "optB88-vdW": 0.05, "RPBE": 0.46}}, "reaction_energy_eV": {"covered": {"rev-vdW-DF2": 0.16, "r²SCAN+rVV10": 0.22, "optB88-vdW": 0.17, "RPBE": 0.11, "range": "0.11 eV, 67% of their mean size (0.06 eV without RPBE)", "signs": "agree"}, "clean": {"rev-vdW-DF2": 0.73, "r²SCAN+rVV10": 0.88, "optB88-vdW": 0.71, "RPBE": 0.61}}, "rise_of_the_top_from_the_clean_face_eV": {"rev-vdW-DF2": 2.36, "r²SCAN+rVV10": 2.31, "optB88-vdW": 2.36, "RPBE": 2.87, "range": "0.56 eV, 23% of their mean size (0.05 eV without RPBE)", "signs": "agree"}, "rates": {"about": "By transition-state theory, at kT/h over the highest in free energy of the top and the two sides, with no tunnelling, diffusion or count of equivalent paths. Where two fragments meet, a constant is per site, and is to be multiplied by both coverages. The adsorbate's atoms vibrate harmonically on a rigid slab, with imaginary modes and those under 50 cm⁻¹ raised to that, which understates the entropy of what is loosely bound. They leave out the layer's own vibrations and the entropy of its arrangements.", "°C": [200, 300, 400], "forward": {"rev-vdW-DF2_zero_point_change_to_the_top_eV": -0.14, "rev-vdW-DF2_prefactor_over_the_top_at_300_°C_per_s": "6.9e+11", "log10_rate_constant_per_s": {"rev-vdW-DF2": [5.3, 6.5, 7.3], "r²SCAN+rVV10": [5.7, 6.8, 7.5], "optB88-vdW": [4.3, 5.6, 6.6], "RPBE": [0.5, 2.4, 3.9], "range": [5.2, 4.4, 3.6], "range_without_RPBE": [1.4, 1.2, 0.9]}}, "backward": {"rev-vdW-DF2_zero_point_change_to_the_top_eV": -0.08, "rev-vdW-DF2_prefactor_over_the_top_at_300_°C_per_s": "1.1e+11", "log10_rate_constant_per_s": {"rev-vdW-DF2": [5.7, 6.5, 7.2], "r²SCAN+rVV10": [6.7, 7.4, 7.9], "optB88-vdW": [4.7, 5.8, 6.5], "RPBE": [0.2, 2.0, 3.3], "range": [6.5, 5.4, 4.6], "range_without_RPBE": [2.0, 1.6, 1.4]}}}, "in_rev-vdW-DF2": {"apart": {"HCOOH*": "O to 2 Mo", "F*": "F to 2 Mo", "HF*": "no bond to the slab", "HCOO*": "O to 1 Mo (×2)"}, "along_the_path": {"before": {"eV_against_the_top_on_the_structures_mesh": -0.21, "parting_O4–H5_Å": 0.99, "forming_H5–F6_Å": 1.85, "bonded": "O to 1 Mo (×2); C to 2 Mo; F to 2 Mo"}, "top": {"eV_against_the_top_on_the_structures_mesh": 0.0, "parting_O4–H5_Å": 1.15, "forming_H5–F6_Å": 1.25, "bonded": "O to 1 Mo; C to 2 Mo; O to 2 Mo; F to 2 Mo"}, "after": {"eV_against_the_top_on_the_structures_mesh": -0.76, "parting_O4–H5_Å": 1.63, "forming_H5–F6_Å": 0.97, "bonded": "O to 1 Mo (×2)"}}, "at_the_top": {"bonds_to_the_slab_Å": {"O1–Mo(s)": [2.11], "C2–Mo(s)": [2.44, 2.51], "O4–Mo(s)": [2.27, 2.36], "F6–Mo(s)": [2.29, 2.46]}, "own_bonds_Å": {"O1–C2": 1.3, "C2–H3": 1.09, "C2–O4": 1.39, "O4–H5": 1.15, "H5–F6": 1.25}, "bader_charge_e": -1.04, "bader_charges_e": {"O1": -1.08, "C2": 1.06, "H3": 0.15, "O4": -1.11, "H5": 0.66, "F6": -0.71}, "work_function_eV": {"the_layer_alone": 5.56, "with_it": 5.68}, "wavenumbers_cm-1": "386i 133 169 195 223 266 323 392 476 561 791 891 1056 1206 1246 1327 1518 3066", "to_the_nearest_spectators_Å": ["F6–F(l) 2.49", "C2–F(l) 2.54", "O4–F(l) 2.59"], "structure_Å": "O1 0.00 0.00 1.40; C2 0.63 -1.13 1.31; H3 0.18 -2.05 1.71; O4 2.01 -1.10 1.40; H5 2.67 -2.01 1.62; F6 3.61 -2.82 1.47; Mo(s) -0.17 0.15 -0.70; Mo(s) 1.76 -1.65 -0.78; Mo(s) 2.75 0.62 -0.04; Mo(s) 3.77 -3.56 -0.69; Mo(s) 4.79 -1.28 -0.05; F(l) 1.62 -3.57 0.18; F(l) -1.42 -2.40 0.52; F(l) 4.28 0.16 1.33"}}, "notes": ["HF* is bound differently on the clean face (F to 1 Mo), so the two faces' values are of unlike states."], "run_times": ["a search for a fragment's layers with the learned potential PET-MAD (92 atoms): 2,393 s on 16 vCPUs (AMD EPYC).", "anneals by molecular dynamics, and relaxations with a learned potential, and not DFT (78 atoms): 131 s on one shared H100.", "relaxations with a learned potential, and not DFT (78 atoms): 2 s on one shared H100.", "rev-vdW-DF2 relaxation of a slab in our DFT code, 4 runs (78 atoms): 88 to 220 s each on 16 vCPUs (AMD EPYC).", "rev-vdW-DF2 single point on a slab in our DFT code, with a search for lower electronic states, 4 runs (78 to 84 atoms): 32 to 538 s each on 16 vCPUs (AMD EPYC, Intel Xeon).", "a search for a fragment's poses with the learned potential PET-MAD (71 atoms): 361 s on 16 vCPUs (Intel Xeon).", "a search for a step's saddles with the learned potential PET-MAD, 2 runs (72 to 84 atoms): 729 to 1,259 s each on 16 vCPUs (AMD EPYC, Intel Xeon).", "a search for a fragment's poses among spectators with the learned potential PET-MAD (83 atoms): 294 s on 16 vCPUs (AMD EPYC).", "rev-vdW-DF2 search for a saddle and its ends in our DFT code, with the learned potential PET-MAD choosing the steps (84 atoms): 895 s on 16 vCPUs (AMD EPYC).", "r²SCAN+rVV10 single point on a slab in our DFT code, with a search for lower electronic states, 2 runs (78 to 84 atoms): 258 to 309 s each on 16 vCPUs (Intel Xeon).", "optB88-vdW single point on a slab in our DFT code, with a search for lower electronic states, 2 runs (78 to 84 atoms): 63 to 81 s each on 16 vCPUs (AMD EPYC, Intel Xeon).", "RPBE single point on a slab in our DFT code, with a search for lower electronic states, 2 runs (78 to 84 atoms): 60 to 112 s each on 16 vCPUs (Intel Xeon).", "rev-vdW-DF2 force constants of an adsorbate by finite differences in our DFT code (84 atoms): 1,117 s on 16 vCPUs (Intel Xeon)."]}